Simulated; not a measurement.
{"film": "amorphous SiBCN with 8% H", "gas": "H₂O", "method": "Plane-wave PAW DFT in VASP 6.6.1, at Γ, in fixed periodic cells with one neutral molecule or atom of the gas. The learned potential PET-MAD-S 1.6, with D3, proposed the sites and paths, and chose the optimiser's steps. Any structure here was then relaxed on r²SCAN+rVV10's own forces, with a cutoff of 400 eV and VASP's standard PAW datasets for most non-metals. Those settings also gave the vibrations, and leave multiple bonds such as N₂'s about 1% too long. Energies are single points at those structures, with more accurate datasets and a cutoff of 600 eV, in r²SCAN+rVV10, rev-vdW-DF2, PBE0-D3(BJ) and r²SCAN. The last lacks long-range dispersion, and any of them may prefer another site or path than the first's. Spin is assumed to be absent. Energies have no zero-point or thermal term, unless they say so.", "cells": "The film is modelled by 5 periodic cells, with no surface, which were chosen from 12 for a low energy and a wide gap. Each was built from chosen groups, with no dangling bond, by Wooten, Winer and Weaire's bond switching on our own rough springs, at a chosen 2.3 g/cm³, so its chemistry is assumed, and a deposited film has more defects. The learned potential PET-MAD-S 1.6 then relaxed each, with or without a brief anneal, and kept whichever of 20 or more local disturbances lowered it, and r²SCAN+rVV10 relaxed it to zero stress. Relaxing them broke a few bonds in four of the five, so their gaps may be those of defects. This case tried 5 of them, with their atoms relaxed again in VASP.", "check_against_measurements": "This case has no verdict of its own. r²SCAN+rVV10's medians, with zero-point energy, were compared with measurements by marks that were set beforehand. For He, Ne, H₂, O₂, Ar and N₂ in plain, melt-quenched amorphous SiO₂ they're 0.07 eV from silica glass's heats of solution on average, and five bind too strongly. That passes the mark of 0.1 eV, but is 64% of their mean size, so it shows little more than that they're small. SiO₂ of ordinary density that was built by bond switching does the same.", "known_errors": "These are in r²SCAN+rVV10, with percentages of the values' mean size. A case's cells scatter by 0.12 eV (33%) on average, as a standard deviation, so a median of five is itself rough. In cells of 22 films, nearly all of light elements, eight k-points, relaxing at the final settings, or single points in a second code (our DFT code) each moved the value by at most 0.006 eV (under 2%) on average, as did eight copies of the cell with one molecule, in the learned potential. A harder search from another seed found a site more than 0.05 eV lower in 1 of 30 cells, by 0.38 eV (57% of that one).", "film_alone": {"atoms_in_a_cell": {"Si": 28, "B": 24, "N": 54, "C": 8, "H": 10}, "density_g_per_cm3": 2.39, "median_gap_at_Γ_eV": {"r²SCAN+rVV10": 2.67, "rev-vdW-DF2": 2.27, "PBE0-D3(BJ)": 4.09, "r²SCAN": 2.69}}, "definitions": "A cell's energy of solution is that of moving one molecule or atom from the vacuum to the lowest site found in that cell, and is negative where it binds. The gas has to stay whole, with no new covalent bond, though it may bind to a metal's ion, and H₂O, NH₃, HF and H₂ to any cation. The potential relaxed it from dozens of starts in each cell, and r²SCAN+rVV10 from the lowest few of those. A real film also has rare sites that cells so small lack, which could hold the first of a gas more tightly. The gas's vibrations are harmonic, with the film held. One whose force constant is negative or under 0.05 eV/Å² is listed as soft, and is raised to that wherever it's used. The film's strain energy is that of its atoms as they stand, with the gas taken away, minus the relaxed film's. Two of the film's atoms count as bonded up to 0.33 Å beyond their covalent radii's sum, but not a metal to a metal, Si or Ge, nor two cations that only share an edge. A bond is listed as broken or made only if their distance also changes by more than 0.5 Å.", "cells_with_a_value": 5, "doubts": ["Some of these results are doubtful; see the notes after them."], "free_gas_in_r²SCAN+rVV10": {"bonds_Å": [0.964, 0.965], "wavenumbers_per_cm": [1610, 3790, 3910]}, "median_energy_of_solution_eV": {"r²SCAN+rVV10": -0.98, "rev-vdW-DF2": -0.84, "PBE0-D3(BJ)": -0.95, "r²SCAN": -0.72}, "methods_with_dispersion_agree": {"on_the_sign": true, "spread_eV": 0.14, "as_a_percent_of_r²SCAN+rVV10's": 14}, "r²SCAN+rVV10's_median_with_the_gas's_zero-point_energy_eV": -0.87, "by_cell": {"cell 1": {"energy_above_the_free_gas_eV": {"r²SCAN+rVV10": -1.1, "rev-vdW-DF2": -1.05, "PBE0-D3(BJ)": -1.2, "r²SCAN": -0.86}, "r²SCAN+rVV10": {"zero-point_energy_above_the_free_gas's_eV": 0.14, "gas's_wavenumbers_per_cm": [300, 330, 450, 670, 1020, 1090, 1550, 3080, 3130], "gas's_bonds_Å": [1.001, 1.003], "nearest_contacts_Å": "O···B 1.61, H···N 1.89, H···N 1.95, H···H 2.15, H···N 2.16, H···C 2.38", "gas's_Bader_charge": -0.06, "from_its_centre_to_the_untouched_film's_nearest_atom_Å": 1.9, "film's_largest_move_Å": "Si 0.62", "film's_strain_energy_eV": 0.92, "film's_bonds_changed": "none", "gas's_atoms_from_its_centre_Å": "O -0.04 0.01 0.05; H 0.10 0.63 -0.73; H 0.55 -0.79 -0.08", "film's_atoms_within_4_Å_of_that_centre": "B 0.40 0.95 1.28; H -2.40 0.21 0.71; C -0.25 2.40 0.82; N 1.91 1.14 1.27; N 0.09 0.18 2.63; N 0.88 -1.94 1.72; B -0.17 -1.24 2.44; N 1.48 -1.97 -1.23; H 0.87 -1.70 -2.00; N 2.46 0.60 -1.21; N 0.58 2.31 -1.60; B 2.64 1.32 0.07; H 0.60 -2.80 1.24; N -2.79 1.12 0.93; B 0.69 3.11 -0.33; Si -1.99 2.50 0.32; Si 2.92 -1.04 -1.31; Si 1.91 1.71 -2.47; Si -0.82 2.63 -2.59; N -2.05 2.87 -1.43; B 1.12 0.01 3.66; B -0.04 3.44 1.90; N -0.91 1.23 -3.62; B 1.88 -2.15 2.74; Si 1.28 -3.64 -0.90"}}, "cell 2": {"energy_above_the_free_gas_eV": {"r²SCAN+rVV10": -0.93, "rev-vdW-DF2": -0.84, "PBE0-D3(BJ)": -0.83, "r²SCAN": -0.71}, "r²SCAN+rVV10": {"zero-point_energy_above_the_free_gas's_eV": 0.1, "gas's_wavenumbers_per_cm": [150, 180, 230, 310, 500, 610, 1600, 3640, 3740], "gas's_bonds_Å": [0.973, 0.974], "nearest_contacts_Å": "O···Si 2.20, O···H 2.43, O···N 2.65, O···N 2.74, O···N 2.74, H···N 2.91", "gas's_Bader_charge": 0.01, "from_its_centre_to_the_untouched_film's_nearest_atom_Å": 2.28, "film's_largest_move_Å": "Si 0.16", "film's_strain_energy_eV": 0.28, "film's_bonds_changed": "none", "gas's_atoms_from_its_centre_Å": "O 0.01 -0.03 0.06; H -0.85 0.17 -0.34; H 0.69 0.24 -0.59", "film's_atoms_within_4_Å_of_that_centre": "Si 0.14 -1.99 1.04; H -0.29 -1.96 -1.38; N -0.33 -2.58 -0.57; N 1.83 -1.40 1.58; N -1.13 -1.35 2.17; N 0.69 0.72 2.93; Si -0.88 0.20 2.96; Si 2.16 0.05 2.47; N -1.81 1.65 2.63; N -0.64 1.03 -3.54; H 3.52 1.09 0.83; N 2.07 1.26 -2.94; H 3.13 -2.18 -0.04; N 3.18 1.33 1.77"}}, "cell 3": {"energy_above_the_free_gas_eV": {"r²SCAN+rVV10": -0.76, "rev-vdW-DF2": -0.64, "PBE0-D3(BJ)": -0.77, "r²SCAN": -0.53}, "r²SCAN+rVV10": {"zero-point_energy_above_the_free_gas's_eV": 0.14, "gas's_wavenumbers_per_cm": [300, 370, 480, 800, 990, 1120, 1610, 2850, 3100], "gas's_bonds_Å": [1.001, 1.01], "nearest_contacts_Å": "O···B 1.59, H···N 1.68, H···N 1.82, H···H 1.87, H···B 2.12, H···H 2.34", "gas's_Bader_charge": -0.07, "from_its_centre_to_the_untouched_film's_nearest_atom_Å": 1.89, "film's_largest_move_Å": "H 0.58", "film's_strain_energy_eV": 1.12, "film's_bonds_changed": "none", "gas's_atoms_from_its_centre_Å": "O -0.01 0.01 0.06; H -0.73 -0.15 -0.62; H 0.89 0.05 -0.39", "film's_atoms_within_4_Å_of_that_centre": "B -0.33 -1.14 1.11; N -1.77 -0.80 1.50; N -0.32 -2.45 0.32; B -2.48 0.01 0.57; N 2.42 -0.13 -1.06; N -2.50 -0.53 -0.81; H 2.19 -1.12 -1.07; H 0.81 -1.14 -2.41; N 2.03 0.96 1.68; C 0.64 -1.26 2.49; B 1.66 -0.06 2.73; Si 3.13 0.65 0.37; H -2.85 0.05 -1.57; B 0.01 -3.30 -0.75; N -3.05 1.24 0.92; H 0.08 3.08 1.56; B -0.24 -3.39 1.40; N 1.30 -1.68 -3.12; B 2.98 0.47 -2.32; N 3.01 2.34 -0.08; N 1.41 -3.44 -1.09; Si 2.38 2.71 1.47; H -1.31 1.59 3.33; B 1.45 -2.56 2.58; Si -3.19 -2.12 -0.85; Si -2.21 -1.93 2.64"}}, "cell 4": {"energy_above_the_free_gas_eV": {"r²SCAN+rVV10": -0.98, "rev-vdW-DF2": -0.83, "PBE0-D3(BJ)": -0.95, "r²SCAN": -0.72}, "r²SCAN+rVV10": {"zero-point_energy_above_the_free_gas's_eV": 0.11, "gas's_wavenumbers_per_cm": [240, 320, 410, 480, 740, 790, 1580, 2990, 3490], "gas's_bonds_Å": [0.981, 1.009], "nearest_contacts_Å": "O···Si 1.86, H···N 1.91, H···N 2.25, H···N 2.29, H···H 2.49, H···Si 2.57", "gas's_Bader_charge": -0.09, "from_its_centre_to_the_untouched_film's_nearest_atom_Å": 2.12, "film's_largest_move_Å": "Si 0.19", "film's_strain_energy_eV": 0.56, "film's_bonds_changed": "none", "gas's_atoms_from_its_centre_Å": "O 0.04 0.03 0.04; H -0.71 0.42 -0.47; H 0.06 -0.95 -0.20", "film's_atoms_within_4_Å_of_that_centre": "Si 0.50 0.98 1.58; N 0.98 -0.77 2.33; N -2.18 1.21 1.09; N -0.35 -2.30 -1.48; C 0.16 2.73 0.49; H 0.25 0.79 -2.74; N 2.23 1.34 1.42; B 2.90 0.26 0.67; N 0.81 -0.10 -2.87; N 2.98 0.09 -0.75; N -2.72 0.66 -1.44; N -1.61 -1.28 2.44; Si -3.20 0.27 0.14; Si 0.84 2.88 -1.33; B -0.18 -1.45 2.94; Si -0.33 -1.32 -2.99; N -0.47 2.27 -2.34; Si 2.34 0.40 -2.38; Si -1.65 2.88 0.69; N -0.71 1.61 2.93; H 1.32 -3.21 0.49; C -3.07 -1.76 -0.34; B -2.13 1.35 2.54; Si -2.14 2.17 -1.98; Si -2.07 -2.48 -1.77; B 2.45 -1.20 2.55; Si -2.74 -2.16 1.41; N 2.12 2.10 -2.29; N -2.01 -1.12 -2.98; B 0.55 -3.45 -1.46; B -3.06 -0.39 -2.41; N 3.52 -0.77 1.58"}}, "cell 5": {"energy_above_the_free_gas_eV": {"r²SCAN+rVV10": -1.26, "rev-vdW-DF2": -1.11, "PBE0-D3(BJ)": -1.19, "r²SCAN": -1.01}, "r²SCAN+rVV10": {"zero-point_energy_above_the_free_gas's_eV": 0.1, "gas's_wavenumbers_per_cm": [210, 350, 510, 570, 910, 1030, 1410, 2360, 3510], "gas's_bonds_Å": [0.979, 1.038], "nearest_contacts_Å": "H···N 1.58, O···Si 1.76, H···N 2.12, H···H 2.17, H···N 2.44, H···B 2.44", "gas's_Bader_charge": -0.11, "from_its_centre_to_the_untouched_film's_nearest_atom_Å": 1.93, "film's_largest_move_Å": "H 0.25", "film's_strain_energy_eV": 0.53, "film's_bonds_changed": "none", "gas's_atoms_from_its_centre_Å": "O -0.02 0.00 -0.05; H 0.51 -0.79 0.38; H -0.20 0.82 0.45", "film's_atoms_within_4_Å_of_that_centre": "Si -0.82 -0.18 -1.61; N -0.16 -1.86 -1.71; N 1.47 -2.03 0.55; N -2.47 0.15 -1.03; N 2.62 0.55 0.86; N -1.61 2.34 0.06; C -0.05 1.72 -2.28; N -0.84 0.25 2.75; B -1.70 1.34 2.30; H 1.11 -2.68 1.26; B 1.48 1.71 -2.22; Si 1.00 -2.89 -1.00; Si -2.99 1.30 0.09; Si 2.83 -1.11 1.24; B 0.47 0.06 3.25; B 3.11 1.21 -0.35; C 2.25 2.38 -0.95; H -0.46 -2.20 -2.62; N 1.03 2.75 1.83; Si -0.98 3.03 -1.39; N -2.95 0.81 1.72; N -1.53 -0.27 -3.28; Si 2.44 1.75 2.06; Si 1.31 3.46 0.27; N -1.44 2.78 2.40; B -0.05 2.79 2.83; N 3.04 -1.45 -2.13; B -1.91 3.32 1.11"}}}, "notes_on_the_results": {"doubts": ["The gas broke up or bonded to the film in 212 of the learned potential's 762 relaxations to a site, and in r²SCAN+rVV10's runs at 2 of 14 sites. Those runs are left out. Many starts force it into tight places, so that share isn't a likelihood. Such a reaction could hold it more tightly, or carry it through in another form."]}, "run_times": ["r²SCAN+rVV10 relaxation and vibrations of the free gas, in VASP (3 atoms): 507 s on 16 vCPUs (Intel Xeon).", "single points in r²SCAN+rVV10, then rev-vdW-DF2, then r²SCAN, then PBE0-D3(BJ), in VASP, 15 runs (3 to 127 atoms): 158 to 1,584 s each on 16 vCPUs (AMD EPYC, Intel Xeon).", "r²SCAN+rVV10 relaxation of the film alone, in VASP, 6 runs (124 atoms): 172 to 447 s each on 16 vCPUs (AMD EPYC, Intel Xeon).", "the search for sites and paths with the learned potential PET-MAD-S 1.6, 5 runs (127 atoms): 1,980 to 10,692 s each on 16 vCPUs (AMD EPYC).", "r²SCAN+rVV10 relaxation of the gas at a site, in VASP, 14 runs (127 atoms): 144 to 531 s each on 16 vCPUs (AMD EPYC, Intel Xeon).", "r²SCAN+rVV10 search for the saddle at a top, in VASP, 17 runs (127 atoms): 328 to 1,606 s each on 16 vCPUs (AMD EPYC, Intel Xeon).", "r²SCAN+rVV10 relaxations from both sides of the highest top, in VASP, 4 runs (127 atoms): 808 to 2,203 s each on 16 vCPUs (AMD EPYC, Intel Xeon).", "single points in r²SCAN+rVV10, in VASP, 9 runs (124 atoms): 194 to 413 s each on 16 vCPUs (AMD EPYC, Intel Xeon).", "r²SCAN+rVV10 vibrations of the gas in the held film, in VASP, 9 runs (127 atoms): 633 to 1,219 s each on 16 vCPUs (AMD EPYC, Intel Xeon)."]}